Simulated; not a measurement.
{"formula": "Sr2GaUO6", "space_group": "P2_1/c", "property": "electric field gradients and quadrupole couplings", "method": {"name": "r²SCAN+U (U = 1 eV on uranium)", "program": "dft", "known_error": "In our tests on 74 crystals, none a known magnet or with a U, 83 quadrupole couplings lay typically 10% from the measured ones, but small ones can be far off, and in four salts with nearly degenerate d orbitals Fe's Mössbauer splittings were mostly 1.6 to 3 times too large."}, "notes": ["The gradients are for atoms at rest. Vzz is the tensor's principal value of largest size. A coupling is the size of eQVzz/h, for the isotope's tabulated quadrupole moment Q (Stone, IAEA, INDC(NDS)-0833, 2021). A site's number counts its element's sites in the structure's order.", "Spin–orbit coupling is left out, which can move the gradients at and beside U. In our tests it moved some heavy elements' by next to nothing, and Bi's in Bi₂Se₃ by over half.", "The gradients are those of the magnetic state, whose order, uneven filling of the orbitals or slight distortion can give a site a gradient or an asymmetry that the structure's symmetry forbids. Where it makes a site's atoms differ, the largest is given. An NQR line leaves out the hyperfine field of that order, which would split it.", "The remaining notes are on the crystal's structure and ground state.", "The ground state's moments on uranium are the spins alone, without the orbital moments that spin–orbit coupling brings. The real moments on uranium, and their order, may be quite different, or they may vanish.", "In our tests on UO₂, CeO₂ and CeF₃, the gap in r²SCAN+U was about 1 to 3 eV too narrow (against the measured gaps in Chen and Kaltsoyannis, J. Phys. Chem. C 126, 11426, 2022; Lukens et al., Chemical Science, 2023; and Itoh et al., Journal of Luminescence, 2009).", "With spin–orbit coupling a gap in r²SCAN+U is usually too narrow, so it needn't be nearer the real one than the gap without.", "r²SCAN+U can choose the wrong magnetic order, or give one to a crystal that really has none."], "caution": "Some of these results are doubtful; see the notes after them.", "structure": {"cell": {"a": 5.77, "b": 5.77, "c": 9.958, "beta": 125.14}, "sites": [["Sr", "4e", 0.2427, 0.0245, 0.7486], ["Ga", "2a", 0, 0, 0], ["U", "2d", 0.5, 0, 0.5], ["O", "4e", 0.1774, 0.2287, 0.4659], ["O", "4e", 0.2353, 0.7129, 0.4654], ["O", "4e", 0.3067, 0.0118, 0.2413]], "relaxed_in": "r²SCAN+U (U = 1 eV on uranium)", "starting_structure": "a calculated one from the Alexandria database"}, "values": {"sites": {"Sr": {"Vzz_1e21_V_per_m2": -4.15, "asymmetry": 0.55, "isotope": "87Sr", "quadrupole_coupling_size_MHz": 30.6, "highest_NQR_line_MHz": 4.97}, "Ga": {"Vzz_1e21_V_per_m2": 0.26, "asymmetry": 0.68, "Vzz_axis": "at 52° to its shortest bond (to O)", "isotope": "69Ga", "quadrupole_coupling_size_MHz": 1.07, "highest_NQR_line_MHz": 0.574}, "U": {"Vzz_1e21_V_per_m2": null}, "O1": {"Vzz_1e21_V_per_m2": 3.09, "asymmetry": 0.37, "isotope": "17O", "quadrupole_coupling_size_MHz": 1.91, "highest_NQR_line_MHz": 0.559}, "O2": {"Vzz_1e21_V_per_m2": 3.13, "asymmetry": 0.34, "isotope": "17O", "quadrupole_coupling_size_MHz": 1.94, "highest_NQR_line_MHz": 0.569}, "O3": {"Vzz_1e21_V_per_m2": 3.18, "asymmetry": 0.3, "isotope": "17O", "quadrupole_coupling_size_MHz": 1.97, "highest_NQR_line_MHz": 0.581}}}, "ground_state": {"method": "r²SCAN+U", "program": "dft", "energy_above_hull_meV_per_atom": 9, "magnetic_order": "antiferromagnetic"}, "notes_on_the_results": {"notes": ["In 10²¹ V/m², Vzz comes out as −5.31 (asymmetry 0.96) at U. That isn't given as a value, since the f shell may be partly filled, and this calculation can't be relied on for which of its orbitals are filled.", "By Löwdin's projections, Ga's p orbital along the axis of Vzz holds 0.44 electrons, and the two across it 0.45 each on average. These counts move charge from anions to cations, so they compare only between sites with like neighbours, and to about 0.03 electron. In our tests an imbalance of under 0.2 electron followed the gradient poorly.", "Where the asymmetry is near 1, Vzz's sign and axis say little.", "The remaining notes are on the crystal's structure and ground state.", "The electrons with a U may settle in several states, and this is the lowest that a search found in this cell."]}, "run_times": {"this_property": ["r²SCAN+U single point with electric field gradients (20 atoms, 150 k-points, spin-polarised): 78 s on 16 vCPUs (Intel Xeon).", "r²SCAN+U single point (20 atoms, 150 k-points, spin-polarised): 60 s on 16 vCPUs (AMD EPYC).", "Together these used 37 vCPU-minutes."]}}